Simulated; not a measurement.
{"formula": "TiGe2", "space_group": "Fddd", "property": "core-level binding energy in X-ray photoemission", "of": {"line": "Ge 3d5/2"}, "method": {"name": "HSE06 without the valence electrons' spin–orbit coupling, with a core electron lifted to the Fermi level on one atom in a supercell of 24 atoms, and the valence electrons relaxed (ΔSCF)", "program": "dft", "known_error": "In our tests without moments, this calculation in HSE06 put 15 measured lines of elements past Ti too low by 0.4 to 2.8 eV, so only differences between one element's crystals should be set against measurements."}, "notes": ["The energies are the calculation's own, with no measured line to set their scale. In the supercell, the DFT code's search for a lower state of the electrons was off. Satellites, vibrations and surfaces are left out.", "The remaining notes are on the crystal's structure and ground state.", "A real form can lie above another if it is made at high pressure or temperature. DFT can also misrank two forms, as r²SCAN puts rutile above anatase, and hcp Co above bcc."], "caution": "The crystal's structure or ground state is in some doubt; see the notes after the results.", "values": {"binding_energy_from_the_fermi_level_eV": 28.64, "counted_from": "the Fermi level"}, "structure": {"origin_choice": 2, "cell": {"a": 5.031, "b": 8.618, "c": 8.755}, "sites": [["Ti", "8a", 0.125, 0.125, 0.125], ["Ge", "16f", 0.125, 0.4572, 0.125]], "relaxed_in": "r²SCAN", "starting_structure": "a calculated one from the Materials Project"}, "ground_state": {"method": "r²SCAN", "program": "dft", "energy_above_hull_meV_per_atom": 48, "magnetic_order": "none"}, "notes_on_the_results": {"notes": ["The same calculation in plain r²SCAN gives 29.43 eV. Part of that difference is the core's own, and alike in all of the element's crystals.", "The remaining notes are on the crystal's structure and ground state.", "Another structure of this formula, one built by analogy with a form of HfGe₂, in space group Cmcm, lies 10 meV per atom below the crystal."]}, "run_times": {"this_property": ["HSE06 single point (6 atoms, 256 k-points): 33 s on 16 vCPUs (AMD EPYC).", "HSE06 ΔSCF core-level binding energy from a ground state and a spin-polarised core-hole run (24 atoms, 4×4×4 k-mesh): 12 min on 32 vCPUs (AMD EPYC).", "r²SCAN single point (6 atoms, 256 k-points): 15 s on 4 vCPUs (Intel Xeon).", "r²SCAN ΔSCF core-level binding energy from a ground state and a spin-polarised core-hole run (24 atoms, 4×4×4 k-mesh): 53 s on 16 vCPUs (AMD EPYC).", "Together these used 6.7 vCPU-hours."]}}